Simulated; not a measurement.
{"property": "formation energy and charge levels of a defect in a 2D semiconductor or insulator", "host": "monolayer PtSe₂ (1T)", "formula": "PtSe2", "defect": "Os on a site of Pt", "symbol": "Os_Pt", "series": ["Atoms on a site of Pt, in monolayer PtSe₂, with what is put in changing", "Monolayers with Os on the site of a cation, with the host changing"], "method": "Plane-wave PAW DFT in our DFT code, on a free-standing monolayer that repeats only in its plane, with no symmetry and no vibrations. r²SCAN+rVV10 made 73 rough relaxations in a cell of 36 sites at one k-point, from different sites, remade bonds, random moves and net spins, and from the lowest neutral shapes among 120 relaxations in the learned potential PET-MAD and in another. r²SCAN+rVV10 relaxed the lowest few at each charge in the main cell of 75 sites at Γ, and HSE06, which has no dispersion here, relaxed the lowest few of those, and each charge's shape at the next. r²SCAN+rVV10 also tried HSE06's lowest. rev-vdW-DF2 relaxed only r²SCAN+rVV10's lowest, or failing that HSE06's. Each of these three functionals has its own lattice, which is held. Forces were brought under 0.025 eV/Å. The charges from −2 to +2 were tried. The screened hybrid is a single point on HSE06's structure. It is r²SCAN with a share of exact exchange that follows the sheet's calculated screening, from 6% at short range to 100% at long range. Spin–orbit coupling is only in the values that name it, which are single points with any moment along the normal. Each listed charge's lowest state in the main cell was tested by our DFT code's search for lower electronic states. A charged cell is corrected to a lone defect by our own form of the dielectric-slab correction (after Komsa and others, Phys. Rev. X 4, 031044), with r²SCAN+rVV10's static polarisabilities and the far atoms' potentials. The large cell has 192 sites.", "lab_check_and_known_error": "This kind missed its lab check for levels, sites and ionisation energies, and passed it for the type of doping. The levels were measured by tunnelling in Mo and W dichalcogenides on substrates, while these sheets are free, and are themselves uncertain by 0.1 to 0.35 eV. With spin–orbit shifts added, HSE06's one-electron levels missed 21 measured depths by 0.30 eV on average (14% of the gap, against a mark of 10%), mostly by being shallower, and ordered 87% of clearly different pairs rightly. Its charge transition levels missed 12 by 0.29 eV (15%), the screened hybrid's by 0.27 (14%), and both ordered only 55% rightly. HSE06 had the measured type of doping in 24 of 26 cases, and the site, shape or spin in 10 of 14, some of them measured on thicker crystals, and two hosts' ionisation energies missed by 3% on average. Before doubtful measurements were set aside those were 25 of 29, 10 of 15 and, for three hosts, 6%. No formation energy was checked against a measurement. In r²SCAN+rVV10, and mostly in Mo and W dichalcogenides, a cell about twice as large moved formation energies and levels by 0.02 eV on average (under 1% of the mean energy or gap), though a shallow carrier's can move by 0.2. In that functional VASP repeated 49 formation energies to 0.02 eV on average (0.7% of their mean size), and 99 levels to under 0.01 eV (0.3% of the gap). In 59 cases from across this kind, a search with three times the starts found an HSE06 state that was over 0.1 eV lower (4% of a typical gap) at 10 of 195 charges, by up to 0.85 eV, though at none in a Mo or W dichalcogenide.", "definitions": "A defect counts as named while its guests stay near their sites and no other atom leaves its own by most of a bond. Other defects of the same atoms, such as swaps, weren't searched in full. Charge transition levels are thermodynamic, between the lowest shapes and spins found at each charge, and include the weakly screened energy of charging a sheet in vacuum. Of the band gaps, only the screened hybrid's and G₀W₀'s have that energy too, so a level just beyond another method's edge (a negative depth) can be inside a free sheet's gap. The screened hybrid's depths can be a few tenths of an eV too large, as its gap is mostly wider than G₀W₀'s and lacks spin–orbit coupling. A substrate or a dielectric would narrow the gap, and make donors and acceptors shallower. A carrier spreads over the cell if its mean weight on the outer half of the atoms is over 60% of that on all. A charge that is only such a carrier isn't counted, and a method that doesn't hold a charge has no value for its levels. A defect that is positive at mid-gap acts as a donor, and one that is negative as an acceptor, while a neutral one may still be a deep trap. There two charges are given where a level lies within 0.1 eV, and a neutral defect's spread carrier counts as given up. The screening length is 2π times the in-plane polarisability. One-electron levels are Kohn–Sham eigenvalues above that method's valence band, aligned by the far atoms with no charge correction. They're among the ten bands on either side of the last filled one, less those that spread over the cell. Without spin or spin–orbit coupling each holds two electrons. HSE06's solid reservoirs have r²SCAN+rVV10's cells, which are scaled to its own minimum unless they hold layers, chains or molecules. In a limit that is rich in one of the host's elements, the monolayer sets the other's, and no further compound is considered. A method in which the monolayer is unstable against its elements has no such limits. Heights count from the bent sheet, and nearest atoms are in Å from the defect's middle, with z along the normal. Moments are Hirshfeld's. A small v is a vacancy.", "notes": ["HSE06 suits metals poorly, so its formation energies that rest on metallic Pt are less sure, though the levels don't rest on that. In HSE06, r²SCAN+rVV10 and rev-vdW-DF2 that metal has a cohesion of about 4.9, 6.1 and 5.9 eV an atom.", "HSE06 suits metals poorly, so its formation energies that rest on metallic Os are less sure, though the levels don't rest on that. In HSE06, r²SCAN+rVV10 and rev-vdW-DF2 that metal has a cohesion of about 7.5, 8.6 and 8.7 eV an atom.", "At the charge +2, HSE06 didn't hold a further hole at the defect.", "In HSE06 the charge +1 is stable over less than 0.15 eV, which is within the method's error."], "host_values": {"lattice_constants_Å": {"HSE06": [3.692], "r²SCAN+rVV10": [3.684], "rev-vdW-DF2": [3.719]}, "bonds_in_HSE06_Å": {"Pt–Se": [2.5]}, "band_gap_eV": {"HSE06": 1.98, "screened hybrid": 2.47, "r²SCAN+rVV10": 1.57, "rev-vdW-DF2": 1.3, "r²SCAN+rVV10 with spin–orbit coupling": 1.4, "G₀W₀ from r²SCAN, on HSE06's structure": 2.35}, "valence_band_from_the_vacuum_eV": {"HSE06": -6.13, "screened hybrid": -6.44, "r²SCAN+rVV10": -5.95, "rev-vdW-DF2": -5.86, "r²SCAN+rVV10 with spin–orbit coupling": -5.75}, "static_screening_length_in_r²SCAN+rVV10_Å": 45.9, "formation_energy_eV_per_formula_unit": {"HSE06": -1.55, "r²SCAN+rVV10": -1.06, "rev-vdW-DF2": -0.88}}, "formation_energy_when_neutral_eV": {"from hcp Os and fcc Pt": {"HSE06": 1.88, "r²SCAN+rVV10": 1.86, "rev-vdW-DF2": 1.96, "r²SCAN+rVV10 in the large cell": 1.88}, "on the two limits": "They are lower bounds, since a guest's own compounds with the host's elements may form first, which can raise them by several eV.", "Pt-rich, with Os from hcp Os": {"HSE06": 1.88, "r²SCAN+rVV10": 1.86, "rev-vdW-DF2": 1.96}, "Se-rich, with Os from hcp Os": {"HSE06": 0.32, "r²SCAN+rVV10": 0.8, "rev-vdW-DF2": 1.08}}, "charge_with_the_Fermi_level_at_mid_gap": {"HSE06": "0", "screened hybrid": "0", "r²SCAN+rVV10": "0", "rev-vdW-DF2": "0"}, "charges_stable_within_the_gap": {"HSE06": [1, 0, -1], "screened hybrid": [1, 0, -1]}, "charge_transition_levels": [{"transition": "(+1/0)", "from_the_vacuum_eV": {"HSE06": -6.08, "screened hybrid": -5.97, "r²SCAN+rVV10": -5.87, "rev-vdW-DF2": -5.84, "r²SCAN+rVV10 with spin–orbit coupling": -5.89, "r²SCAN+rVV10 in the large cell": -5.88}, "above_the_valence_band_eV": {"HSE06": 0.06, "screened hybrid": 0.47, "r²SCAN+rVV10": 0.08, "rev-vdW-DF2": 0.02, "r²SCAN+rVV10 with spin–orbit coupling": -0.14, "r²SCAN+rVV10 in the large cell": 0.07}, "below_the_conduction_band_eV": {"HSE06": 1.92, "screened hybrid": 2.0, "r²SCAN+rVV10": 1.49, "rev-vdW-DF2": 1.28, "r²SCAN+rVV10 with spin–orbit coupling": 1.53, "r²SCAN+rVV10 in the large cell": 1.5}}, {"transition": "(0/-1)", "from_the_vacuum_eV": {"HSE06": -4.94, "screened hybrid": -4.91, "r²SCAN+rVV10": -4.85, "rev-vdW-DF2": -4.91, "r²SCAN+rVV10 with spin–orbit coupling": -4.82, "r²SCAN+rVV10 in the large cell": -4.85}, "above_the_valence_band_eV": {"HSE06": 1.19, "screened hybrid": 1.53, "r²SCAN+rVV10": 1.1, "rev-vdW-DF2": 0.95, "r²SCAN+rVV10 with spin–orbit coupling": 0.93, "r²SCAN+rVV10 in the large cell": 1.1}, "below_the_conduction_band_eV": {"HSE06": 0.79, "screened hybrid": 0.94, "r²SCAN+rVV10": 0.47, "rev-vdW-DF2": 0.36, "r²SCAN+rVV10 with spin–orbit coupling": 0.46, "r²SCAN+rVV10 in the large cell": 0.48}}, {"transition": "(-1/-2)", "from_the_vacuum_eV": {"HSE06": -3.74, "screened hybrid": -3.81, "r²SCAN+rVV10": -3.84, "rev-vdW-DF2": -4.03, "r²SCAN+rVV10 with spin–orbit coupling": -3.78, "r²SCAN+rVV10 in the large cell": -3.86}, "above_the_valence_band_eV": {"HSE06": 2.39, "screened hybrid": 2.63, "r²SCAN+rVV10": 2.11, "rev-vdW-DF2": 1.83, "r²SCAN+rVV10 with spin–orbit coupling": 1.97, "r²SCAN+rVV10 in the large cell": 2.09}, "below_the_conduction_band_eV": {"HSE06": -0.41, "screened hybrid": -0.15, "r²SCAN+rVV10": -0.53, "rev-vdW-DF2": -0.53, "r²SCAN+rVV10 with spin–orbit coupling": -0.57, "r²SCAN+rVV10 in the large cell": -0.52}}], "agreement_of_the_methods": "HSE06, r²SCAN+rVV10 and rev-vdW-DF2 agree on the sign of the formation energy from the elements, and span 0.10 eV, or 5% of the largest. HSE06, screened hybrid, r²SCAN+rVV10 and rev-vdW-DF2 agree on its charge at mid-gap. From the vacuum, the 4 functionals' (+1/0) levels span 0.24 eV, or 12% of HSE06's gap. From the vacuum, the 4 functionals' (0/-1) levels span 0.09 eV, or 5% of HSE06's gap. From the vacuum, the 4 functionals' (-1/-2) levels span 0.29 eV, or 15% of HSE06's gap.", "states": [{"charge": 1, "method": "HSE06", "net_spin_μB": 3, "structure": "One Os lies 0.14 Å sideways from a site of Pt, with 6 Se at 2.47, 2.49 (×2), 2.53 (×2) and 2.56 Å.", "largest_moments_μB": ["Os 1.79", "Se 0.13", "Se 0.11", "Se 0.11", "Se 0.07", "Se 0.06", "Se 0.05"], "Bader_charges_e": ["Os +0.77"], "one_electron_levels_in_the_gap_eV": {"HSE06": ["0.78: down, empty, 48% on Os, 39% on Se, 13% on Pt", "0.83: down, empty, 45% on Os, 42% on Se, 13% on Pt", "0.88: down, empty, 46% on Os, 38% on Se, 16% on Pt"], "r²SCAN+rVV10 with spin–orbit coupling": ["0.16: empty", "0.34: empty", "0.47: empty"]}, "charge_correction_eV": 0.72, "nearest_atoms": ["Os 0.00 0.00 -0.01", "Se 1.92 -1.10 1.28", "Se 1.94 1.00 -1.31", "Se -1.75 1.02 -1.43", "Se 0.12 -2.16 -1.32", "Se -1.73 -1.12 1.38", "Se 0.12 2.07 1.37", "Pt -3.55 -0.06 -0.01", "Pt -1.71 3.12 -0.01", "Pt 3.80 -0.06 -0.01", "Pt 1.96 -3.25 -0.01", "Pt -1.72 -3.25 0.02", "Pt 1.97 3.13 0.02"], "next_states_found": [{"higher_by_eV": {"HSE06": 0.08}, "net_spin_μB": 1, "structure": "One Os lies 0.09 Å along the normal and 0.38 Å sideways from a site of Pt, with 6 Se at 2.38, 2.43, 2.52 (×2), 2.57 and 2.66 Å and 1 Pt at 3.14 Å."}]}, {"charge": 0, "method": "HSE06", "net_spin_μB": 2, "structure": "One Os lies on a site of Pt, with 6 Se at 2.49 and 2.52 (×5) Å.", "largest_moments_μB": ["Os 1.45", "Se 0.06"], "Bader_charges_e": ["Os +0.72"], "one_electron_levels_in_the_gap_eV": {"HSE06": ["0.11: down, filled, 51% on Se, 33% on Os, 16% on Pt", "1.25: down, empty, 51% on Os, 36% on Se, 14% on Pt", "1.29: down, empty, 50% on Os, 32% on Se, 17% on Pt"], "r²SCAN+rVV10 with spin–orbit coupling": ["0.22: filled", "0.58: empty", "0.65: empty"]}, "nearest_atoms": ["Os 0.00 0.00 -0.02", "Se 1.85 -1.07 1.32", "Se -1.82 1.05 -1.37", "Se 1.87 1.09 -1.31", "Se -1.82 -1.12 1.32", "Se 0.00 -2.16 -1.32", "Se 0.06 2.13 1.32", "Pt -1.80 3.17 -0.02", "Pt -3.65 -0.02 -0.02", "Pt 3.71 -0.01 0.00", "Pt 1.86 -3.21 0.00", "Pt -1.83 -3.23 0.00", "Pt 1.89 3.20 0.00"], "next_states_found": [{"higher_by_eV": {"HSE06": 0.22}, "net_spin_μB": 0, "structure": "One Os lies 0.31 Å sideways from a site of Pt, with 6 Se at 2.41 (×2), 2.54 (×2) and 2.58 (×2) Å and 1 Pt at 3.17 Å."}]}, {"charge": -1, "method": "HSE06", "net_spin_μB": 1, "structure": "One Os lies on a site of Pt, with 6 Se at 2.51 Å.", "largest_moments_μB": ["Os 0.81"], "Bader_charges_e": ["Os +0.57"], "one_electron_levels_in_the_gap_eV": {"HSE06": ["0.30 (×2): up, filled, 50% on Se, 36% on Os, 14% on Pt", "0.51 (×2): down, filled, 44% on Os, 44% on Se, 13% on Pt", "1.72: down, empty, 38% on Se, 36% on Os, 26% on Pt"], "r²SCAN+rVV10 with spin–orbit coupling": ["0.04: filled", "0.12 (×2): filled", "0.25: filled", "0.32: filled", "0.47: filled", "0.64: filled", "0.95: empty"]}, "charge_correction_eV": 0.75, "nearest_atoms": ["Os 0.00 0.00 0.00", "Se 0.00 2.15 1.29", "Se 1.86 1.07 -1.29", "Se 1.86 -1.08 1.29", "Se -1.86 -1.07 1.29", "Se 0.00 -2.15 -1.29", "Se -1.86 1.08 -1.29", "Pt 3.70 0.00 0.00", "Pt -3.70 0.00 0.00", "Pt -1.85 3.20 0.00", "Pt 1.85 -3.20 0.00", "Pt 1.85 3.20 0.00", "Pt -1.85 -3.20 0.00"]}, {"charge": -2, "method": "HSE06", "net_spin_μB": 0, "structure": "One Os lies on a site of Pt, with 6 Se at 2.49 Å.", "Bader_charges_e": ["Os +0.42"], "one_electron_levels_in_the_gap_eV": {"HSE06": ["0.14: filled, 91% on Se, 6% on Pt", "0.19 (×2): filled, 86% on Se, 12% on Pt", "0.87 (×3): filled, 49% on Os, 37% on Se, 14% on Pt"], "r²SCAN+rVV10 with spin–orbit coupling": ["0.05 (×2): filled", "0.21 (×2): filled", "0.58 (×4): filled", "0.98 (×2): filled"]}, "charge_correction_eV": 3.03, "nearest_atoms": ["Os 0.00 0.00 0.00", "Se 0.00 -2.14 -1.27", "Se 1.85 1.07 -1.27", "Se -1.85 1.07 -1.27", "Se 1.85 -1.07 1.27", "Se 0.00 2.14 1.27", "Se -1.85 -1.07 1.27", "Pt 1.85 -3.21 0.00", "Pt -1.85 3.21 0.00", "Pt 3.70 0.00 0.00", "Pt 1.85 3.21 0.00", "Pt -1.85 -3.21 0.00", "Pt -3.70 0.00 0.00"]}], "run_times": ["r²SCAN+rVV10 single point in our DFT code (36 atoms): 16 s on 4 vCPUs (AMD EPYC).", "r²SCAN+rVV10 rough relaxations of the search, up to eight in turn, in our DFT code, 19 runs (36 atoms): 66 to 1,113 s each on 4 vCPUs (AMD EPYC, Intel Xeon).", "relaxations with a learned potential, and not DFT (36 atoms): 7 s on one shared H100.", "relaxations with the learned potential PET-MAD, and not DFT (36 atoms): 83 s on 16 vCPUs (AMD EPYC).", "r²SCAN+rVV10 single point in our DFT code, 6 runs (75 atoms): 31 to 155 s each on 16 vCPUs (AMD EPYC, Intel Xeon).", "r²SCAN+rVV10 relaxation in our DFT code, 9 runs (75 atoms): 47 to 263 s each on 16 vCPUs (AMD EPYC, Intel Xeon).", "HSE06 single point in our DFT code (75 atoms): 15 s on one H200.", "HSE06 relaxation in our DFT code, 6 runs (75 atoms): 11 to 22 s each on one H200.", "HSE06 relaxation in our DFT code (75 atoms): 232 s on 16 vCPUs (AMD EPYC).", "HSE06 search for a lower electronic state in our DFT code, 4 runs (75 atoms): 25 to 56 s each on one H200.", "HSE06 search for a lower electronic state in our DFT code (75 atoms): 977 s on 32 vCPUs (Intel Xeon).", "r²SCAN+rVV10 search for a lower electronic state in our DFT code, 5 runs (75 atoms): 222 to 1,431 s each on 16 vCPUs (AMD EPYC, Intel Xeon).", "screened hybrid single point in our DFT code (75 atoms): 23 s on one H200.", "screened hybrid single point with a search for a lower electronic state in our DFT code, 4 runs (75 atoms): 40 to 149 s each on one H200.", "rev-vdW-DF2 single point in our DFT code (75 atoms): 21 s on 16 vCPUs (AMD EPYC).", "rev-vdW-DF2 relaxation with a search for a lower electronic state in our DFT code, 4 runs (75 atoms): 115 to 379 s each on 16 vCPUs (AMD EPYC, Intel Xeon).", "r²SCAN+rVV10 spin–orbit single point in our DFT code (75 atoms): 12 s on one H100.", "r²SCAN+rVV10 spin–orbit single point with a search for a lower electronic state in our DFT code, 4 runs (75 atoms): 17 to 50 s each on one H200.", "r²SCAN+rVV10 single point in our DFT code (192 atoms): 16 s on one H200.", "r²SCAN+rVV10 relaxation in our DFT code, 4 runs (192 atoms): 22 to 49 s each on one H200.", "HSE06 search for a lower electronic state in our DFT code (75 atoms): 57 s on one H100."]}